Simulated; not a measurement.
{"material": "amorphous SiO₂/largely crystalline HfO₂ with an oxide layer of 50% Al and 50% Be, at 3.6×10¹⁴ cations/cm²", "family": "thinner and thicker dipole layers between amorphous silica and largely crystalline hafnia", "design": {"dopant": "Be", "codopant": "Al", "share": 50, "cations": 4}, "added_cations_1e14_per_cm2": {"Al": 1.81, "Be": 1.81}, "method": "Learned potentials made this structure. NEP89 quenched the two films, and PET-MAD relaxed them, and then, with every mass set to 25 u, melted the middle of the stack at 5000 K, held it at 3200 K for 4.5 ps, cooled it to 1400 K in 9 ps and then to 100 K, and relaxed it. r²SCAN at 500 eV (PAW, Γ point, dipole correction) then relaxed it for up to 12 steps, towards 0.12 eV/Å. Atoms tagged 0 stayed where the potentials put them, and those tagged 2 moved as one body. The undoped stacks' and crystalline oxides' values were calculated beforehand in the DFT code, with the same PAW files. A threshold shift is the vacuum step of a blank, which is the same stack with a layer of HfO₂, less this stack's. The blank's layer has as many cations as this one. What HSE06 adds to the blank is taken from a blank with eight. No cell was tested for whether bonds still join the silica to the hafnia.", "check_against_measurements": "At this dose the method failed its check. With La, Al and Y, mean shifts from the blank were 0.165 V off, where predicting no shift gives 0.166, though the three came out in the measured order. From the stack with no layer, which wasn't the check's zero, they were 0.05 V off. The measured values were interpolated or scaled from other doses, and the other elements and quantities are unchecked at this one. Measured with Al alone, in other stacks: +40 mV for each 10¹⁴/cm² (Suarez-Segovia et al., IEEE Electron Device Letters), and +0.12 V for 0.56 nm of its oxide (Zheng et al., IEEE Transactions on Electron Devices, 2022). No measured shift was compared for Be.", "limits": "There is no silicon channel, gate metal or fixed charge, and the layer was put at the interface by hand. The potentials have no explicit long-range electrostatics. PET-MAD's energies favour large dipoles more than r²SCAN's do, so it probably exaggerates differences between layers. The slab's free faces can set its gap. The melt's height is fixed by an assumed volume for each oxide, which the added thickness mostly repeats.", "note": "This is one small glass. Its step scatters from glass to glass by 0.6 to 1.2 V, depending on the layer, so only the mean of many is a prediction. A state's shares are as the DFT code divides it among the atoms, and another division would give other shares.", "zero_of_the_shifts": "The blank only adds HfO₂ to HfO₂, which should shift nothing, yet its vacuum step lies 0.21 ± 0.05 V from that of the stack with no layer, for an unknown cause. So the zero of these shifts is unsure by about that much, and those from the blank were mostly more negative than the measured ones.", "threshold_shift_of_all_cells_V": {"mean": 0.135, "standard_error": 0.071, "cells": 126, "mean_from_the_stack_with_no_layer": 0.341}, "r2SCAN": {"vacuum_step_hafnia_less_silica_eV": -2.319, "slab_gap_eV": 4.057, "highest_filled_state_shares": {"O": 0.95, "Si": 0.04, "Hf": 0.0, "Be": 0.02, "Al": 0.0}, "lowest_empty_state_shares": {"O": 0.4, "Si": 0.0, "Hf": 0.6, "Be": 0.0, "Al": 0.0}, "threshold_shift_V": 0.476, "largest_force_left_eV_per_angstrom": 0.108, "dopants": {"Al": {"effective_coordination_number": 3.87, "oxygen_bond_angstrom": 1.777, "share_of_its_oxygens_on_Si": 0.25, "share_of_its_oxygens_on_Hf": 0.75}, "Be": {"effective_coordination_number": 2.71, "oxygen_bond_angstrom": 1.522, "share_of_its_oxygens_on_Si": 0.67, "share_of_its_oxygens_on_Hf": 0.33}}, "Si_O_Si_bridges": 42, "oxygens_on_one_Si": 12, "O_O_bonds": 0}, "structure_from_the_learned_potentials": {"cell_angstrom": [10.5, 10.5, 27.0], "elements": "O Si O Si O O O Si Si Si Si O O O O O O O Si O O O O O O O O Si Si O O O Si Si Si Si O O O O O Si O Si Si O O Si O O O Si Si Si O O Si O O O O O O O O O O Si Si O O Si O O O Hf Hf O O O O Hf Hf O O Hf O O O Hf Hf O Hf O O O O O O Hf Hf Hf O Hf Hf O O O O O O O O O Hf Hf Hf O O O O Hf Hf O O O Hf O O Hf O Hf Hf O Hf O O O O Hf O O O O O Be Al O O Be Al O O", "tags": "000111001000100001110011001000101100001100001110000111111100111110111110122111221122221221111121112222111211111111122221222222111121212122122222111111111", "positions_angstrom": [[5.39, 8.342, 5.692], [2.246, 3.444, 5.776], [2.34, 6.485, 7.76], [3.658, 8.87, 10.696], [9.138, 5.186, 10.518], [0.31, 6.181, 13.253], [1.194, 2.421, 5.059], [0.856, 8.887, 6.275], [7.875, 4.323, 9.973], [4.861, 2.137, 6.391], [2.404, 6.354, 6.131], [0.125, 1.775, 7.384], [9.552, 9.292, 10.371], [1.341, 10.381, 5.837], [5.27, 7.155, 8.008], [6.27, 3.005, 6.403], [5.158, 4.375, 8.251], [3.407, 3.655, 9.991], [2.286, 0.837, 10.672], [6.528, 5.874, 12.922], [3.773, 2.955, 5.484], [7.704, 4.504, 8.287], [10.481, 8.852, 12.955], [4.191, 5.658, 11.478], [3.962, 6.274, 5.763], [1.108, 8.76, 7.872], [2.493, 7.9, 10.032], [6.443, 4.4, 7.256], [5.823, 9.786, 6.306], [7.312, 9.922, 5.717], [7.41, 0.254, 10.121], [1.628, 7.661, 5.536], [5.613, 4.981, 11.959], [8.782, 2.196, 12.336], [0.986, 2.712, 8.364], [5.941, 8.342, 8.864], [6.418, 5.698, 6.264], [5.719, 9.681, 7.935], [3.399, 10.347, 10.039], [1.203, 10.349, 11.314], [4.353, 1.982, 7.942], [0.433, 1.247, 5.88], [5.031, 0.62, 5.833], [8.786, 10.09, 6.27], [10.235, 9.893, 11.714], [5.134, 8.394, 10.24], [3.742, 8.912, 12.3], [1.553, 7.498, 8.774], [9.752, 8.802, 6.007], [9.444, 0.815, 5.418], [1.853, 4.984, 5.441], [2.918, 4.69, 11.133], [0.115, 5.286, 9.852], [7.127, 6.82, 14.06], [9.416, 0.723, 12.155], [2.949, 1.597, 11.931], [10.137, 7.53, 13.856], [5.734, 2.414, 10.031], [0.121, 3.906, 9.011], [8.699, 10.322, 7.885], [7.533, 8.272, 9.126], [6.53, 4.877, 10.632], [5.224, 3.603, 12.726], [0.175, 6.72, 9.135], [1.57, 1.782, 9.562], [2.088, 3.343, 7.375], [1.48, 5.311, 10.727], [8.325, 9.698, 9.364], [4.649, 3.086, 9.097], [8.148, 2.773, 10.8], [9.93, 3.231, 12.827], [5.295, 6.881, 6.406], [2.982, 1.752, 17.242], [7.62, 0.646, 21.937], [7.292, 9.396, 20.124], [6.759, 1.376, 15.146], [4.85, 2.566, 17.747], [0.784, 7.607, 18.198], [10.061, 0.651, 21.886], [4.764, 9.403, 19.928], [7.448, 5.949, 15.378], [1.998, 3.72, 16.637], [0.93, 4.146, 20.413], [2.369, 4.145, 21.939], [4.81, 7.651, 21.886], [8.766, 5.897, 21.513], [8.778, 4.517, 17.564], [7.62, 4.146, 21.941], [2.043, 2.396, 20.125], [9.509, 2.624, 17.733], [7.205, 5.862, 17.308], [3.534, 4.135, 17.892], [0.801, 4.331, 13.684], [5.862, 0.8, 18.3], [2.37, 0.646, 21.939], [8.267, 9.834, 17.573], [0.178, 7.572, 15.438], [1.19, 9.764, 16.484], [7.292, 2.398, 20.126], [3.515, 5.896, 21.514], [3.516, 9.395, 21.512], [6.18, 4.148, 20.414], [5.09, 6.25, 16.282], [10.387, 5.878, 17.325], [10.042, 9.191, 17.832], [2.042, 9.396, 20.124], [0.505, 2.208, 16.446], [6.17, 7.49, 18.255], [8.115, 1.917, 16.543], [0.69, 4.123, 18.25], [2.215, 5.938, 16.757], [6.243, 10.035, 15.81], [5.348, 2.563, 15.798], [6.079, 4.282, 18.227], [3.854, 2.391, 13.437], [0.929, 0.647, 20.413], [8.766, 2.397, 21.514], [10.061, 4.152, 21.883], [10.015, 2.404, 19.929], [0.35, 4.695, 15.63], [7.621, 7.646, 21.938], [0.93, 7.647, 20.411], [8.765, 9.396, 21.513], [2.37, 7.645, 21.937], [10.014, 9.406, 19.927], [10.014, 5.905, 19.927], [6.38, 9.497, 17.645], [3.642, 8.362, 15.023], [0.344, 0.605, 18.367], [4.054, 6.137, 17.949], [2.042, 5.895, 20.124], [2.154, 7.989, 16.324], [6.18, 7.647, 20.413], [8.826, 7.146, 17.539], [6.179, 0.646, 20.412], [2.508, 4.051, 12.565], [7.293, 5.896, 20.127], [10.061, 7.652, 21.884], [3.45, 8.011, 17.789], [3.515, 2.396, 21.515], [4.765, 2.402, 19.93], [4.81, 4.151, 21.886], [4.811, 0.648, 21.885], [4.764, 5.905, 19.929], [2.466, 3.172, 14.769], [4.86, 7.383, 15.281], [1.498, 0.88, 17.051], [4.831, 0.599, 13.883], [7.618, 2.006, 13.442], [6.973, 1.648, 10.248], [4.579, 9.323, 13.755], [5.893, 7.928, 14.242], [8.513, 7.54, 13.703]]}, "structure_after_r2SCAN": {"cell_angstrom": [10.5, 10.5, 27.0], "elements": "O Si O Si O O O Si Si Si Si O O O O O O O Si O O O O O O O O Si Si O O O Si Si Si Si O O O O O Si O Si Si O O Si O O O Si Si Si O O Si O O O O O O O O O O Si Si O O Si O O O Hf Hf O O O O Hf Hf O O Hf O O O Hf Hf O Hf O O O O O O Hf Hf Hf O Hf Hf O O O O O O O O O Hf Hf Hf O O O O Hf Hf O O O Hf O O Hf O Hf Hf O Hf O O O O Hf O O O O O Be Al O O Be Al O O", "tags": "000111001000100001110011001000101100001100001110000111111100111110111110122111221122221221111121112222111211111111122221222222111121212122122222111111111", "positions_angstrom": [[5.39, 8.342, 5.692], [2.246, 3.444, 5.776], [2.34, 6.485, 7.76], [3.625, 8.947, 10.66], [9.078, 5.252, 10.459], [0.036, 6.485, 13.064], [1.194, 2.421, 5.059], [0.856, 8.887, 6.275], [7.817, 4.382, 9.944], [4.861, 2.137, 6.391], [2.404, 6.354, 6.131], [0.125, 1.775, 7.384], [9.497, 9.405, 10.381], [1.341, 10.381, 5.837], [5.27, 7.155, 8.008], [6.27, 3.005, 6.403], [5.158, 4.375, 8.251], [3.293, 3.731, 9.902], [2.256, 0.909, 10.698], [6.296, 6.204, 12.716], [3.773, 2.955, 5.484], [7.704, 4.504, 8.287], [10.295, 9.146, 13.004], [4.092, 5.808, 11.246], [3.962, 6.274, 5.763], [1.108, 8.76, 7.872], [2.466, 7.953, 10.021], [6.443, 4.4, 7.256], [5.823, 9.786, 6.306], [7.312, 9.922, 5.717], [7.334, 0.323, 10.074], [1.628, 7.661, 5.536], [5.481, 5.164, 11.83], [8.665, 2.353, 12.234], [0.986, 2.712, 8.364], [5.941, 8.342, 8.864], [6.418, 5.698, 6.264], [5.719, 9.681, 7.935], [3.387, 10.447, 10.054], [1.188, 10.39, 11.319], [4.353, 1.982, 7.942], [0.433, 1.247, 5.88], [5.031, 0.62, 5.833], [8.786, 10.09, 6.27], [10.177, 10.081, 11.676], [5.099, 8.447, 10.22], [3.639, 9.017, 12.257], [1.553, 7.498, 8.774], [9.752, 8.802, 6.007], [9.444, 0.815, 5.418], [1.853, 4.984, 5.441], [2.83, 4.817, 11.001], [0.033, 5.326, 9.762], [6.834, 7.121, 13.888], [9.426, 0.96, 12.048], [2.785, 1.788, 11.935], [9.823, 7.779, 13.718], [5.573, 2.445, 10.125], [0.121, 3.906, 9.011], [8.699, 10.322, 7.885], [7.522, 8.297, 9.162], [6.478, 4.95, 10.586], [5.078, 3.856, 12.706], [0.129, 6.747, 9.034], [1.536, 1.794, 9.559], [2.088, 3.343, 7.375], [1.357, 5.407, 10.691], [8.273, 9.756, 9.358], [4.578, 3.109, 9.088], [8.046, 2.847, 10.704], [9.725, 3.474, 12.709], [5.295, 6.881, 6.406], [2.482, 2.043, 17.012], [7.038, 0.997, 21.689], [6.71, 9.747, 19.876], [6.353, 1.658, 14.891], [4.341, 2.876, 17.473], [0.282, 7.923, 17.968], [9.478, 1.002, 21.638], [4.181, 9.754, 19.68], [7.129, 6.227, 15.191], [1.484, 4.039, 16.44], [0.347, 4.497, 20.165], [1.787, 4.496, 21.691], [4.228, 8.002, 21.638], [8.183, 6.248, 21.265], [8.286, 4.874, 17.308], [7.038, 4.497, 21.693], [1.46, 2.747, 19.877], [9.01, 2.97, 17.499], [6.72, 6.2, 17.098], [3.023, 4.422, 17.688], [0.581, 4.633, 13.457], [5.316, 1.133, 18.053], [1.788, 0.996, 21.691], [7.786, 10.22, 17.392], [-0.251, 7.773, 15.328], [0.715, 10.069, 16.25], [6.71, 2.749, 19.878], [2.932, 6.247, 21.266], [2.933, 9.746, 21.265], [5.597, 4.499, 20.166], [4.692, 6.499, 16.056], [9.878, 6.244, 17.001], [9.536, 9.5, 17.578], [1.46, 9.747, 19.876], [-0.009, 2.533, 16.215], [5.663, 7.843, 18.018], [7.572, 2.275, 16.374], [0.16, 4.489, 18.007], [1.801, 6.263, 16.488], [5.866, 10.317, 15.589], [4.838, 2.839, 15.495], [5.534, 4.635, 17.982], [3.614, 2.733, 13.42], [0.346, 0.998, 20.165], [8.184, 2.748, 21.266], [9.478, 4.503, 21.635], [9.432, 2.754, 19.681], [-0.059, 5.003, 15.355], [7.038, 7.997, 21.69], [0.348, 7.998, 20.163], [8.183, 9.747, 21.265], [1.787, 7.996, 21.689], [9.432, 9.757, 19.679], [9.431, 6.256, 19.68], [5.912, 9.836, 17.441], [3.336, 8.698, 14.922], [-0.168, 0.945, 18.117], [3.579, 6.402, 17.688], [1.46, 6.246, 19.876], [1.751, 8.321, 16.131], [5.597, 7.998, 20.165], [8.323, 7.536, 17.297], [5.597, 0.997, 20.164], [2.436, 4.302, 12.493], [6.71, 6.247, 19.879], [9.479, 8.002, 21.636], [2.962, 8.288, 17.633], [2.933, 2.746, 21.267], [4.182, 2.753, 19.682], [4.228, 4.502, 21.638], [4.228, 0.999, 21.637], [4.181, 6.256, 19.681], [2.05, 3.459, 14.625], [4.491, 7.639, 15.076], [0.983, 1.197, 16.797], [4.634, 0.889, 13.697], [7.467, 2.111, 13.29], [6.84, 1.695, 10.227], [4.383, 9.615, 13.684], [5.601, 8.195, 14.136], [8.212, 7.851, 13.52]]}, "run_times": ["melt and quench of 2 cells with the learned potential PET-MAD, 64 runs (153 atoms): 2,022 to 5,559 s each on 4 vCPUs (AMD EPYC, Intel Xeon).", "r²SCAN relaxation, 128 runs (153 atoms): 87 to 717 s each on 16 vCPUs (AMD EPYC, Intel Xeon).", "HSE06 single point, 4 runs (153 atoms): 352 to 826 s each on 16 vCPUs (AMD EPYC, Intel Xeon)."]}